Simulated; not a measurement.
{"formula": "EuBi2O4Br", "space_group": "P4/mmm", "property": "surface energy and band edges", "of": {"face": "(1 1 4)", "termination": "BiO2, with EuBr at 0.18 Å beneath it as cut"}, "method": {"name": "r²SCAN on a slab, with HSE06 for the band edges that are marked so", "program": "dft", "known_error": "Magnets with a gap are untested, and on ten faces of other crystals ionisation energies were on average 0.8 eV too low in r²SCAN and 0.4 eV off in HSE06, and up to 1.7 and 1.1 too low."}, "notes": ["The slab was started in the crystal's magnetic order, and no other was tried at the face.", "Its f electrons can settle in other orbitals than the crystal's, which isn't checked directly. In our tests that moved a metal's surface energy by about 0.1 J/m², and made an oxide's far too high.", "The band edges are the crystal's own, and leave out the face's states in the gap.", "The moments are sizes, for each element's outermost atoms, however deep those lie. Each is within a sphere whose radius is about 0.4 of its atom's shortest bond, so a change in that bond at the face changes the value by that alone.", "The cut breaks 10.0 Bi–Br (3.49 Å), 5.0 Bi–O (2.24 Å) and 5.0 Eu–O (2.42 Å) bonds per nm², for the two new faces together.", "The slab's atoms weren't shaken in DFT, so any distortion that orders the orbitals at the face may have been missed. In our tests with a U on six faces whose ions have a choice of orbitals, shaking lowered two surface energies, by 12 and 23%.", "The slab is bare and stoichiometric. A learned potential (PET-OMat) chose its cut and starting positions, from which r²SCAN relaxed it, with its middle held. A reconstruction may have been missed.", "The remaining notes are on the crystal's structure and ground state.", "r²SCAN puts Eu's filled 4f levels too high, which narrows the gap of a compound of divalent Eu or closes it, and its volume can be 5% too small. It also binds trivalent Eu too weakly, by about 0.6 eV for each Eu atom beyond its usual error, in our test against measurement.", "Beside the open 4f shell of trivalent Ce, Eu or Yb, the gap in r²SCAN usually opens at the 4f levels, and was 4 to 8 times too narrow in our tests on five oxides.", "r²SCAN can choose the wrong magnetic order, or give one to a crystal that really has none."], "caution": "Some of these results are doubtful; see the notes after them.", "structure": {"cell": {"a": 3.911, "c": 9.298}, "sites": [["Eu", "1a", 0, 0, 0], ["Bi", "2h", 0.5, 0.5, 0.2702], ["O", "4i", 0, 0.5, 0.1534], ["Br", "1b", 0, 0, 0.5]], "relaxed_in": "r²SCAN", "starting_structure": "a measured one from the Crystallography Open Database", "slab": {"atoms": 144, "thickness_A": 16.0, "surface_cell": {"a": 11.06, "b": 15.47, "gamma": 110.9}}}, "values": {"surface_energy_J_per_m2": 0.74, "ionisation_energy_eV": 5.48, "electron_affinity_eV": 4.75, "ionisation_energy_hse06_eV": 6.05, "electron_affinity_hse06_eV": 3.83, "gap_at_face_eV": 0.47, "filled_surface_states_above_valence_top_eV": 0.26, "tensile_surface_stress_averaged_over_directions_N_per_m": -0.4, "outer_atoms_move_out_from_slab_middle_A": {"Bi": 0.0, "O": -0.13}, "moment_within_spheres_of_topmost_atoms_μB": {"Eu": 6.0}, "their_moment_within_spheres_in_the_crystal_μB": {"Eu": 6.0}}, "ground_state": {"method": "r²SCAN", "program": "dft", "energy_above_hull_meV_per_atom": 0, "magnetic_order": "antiferromagnetic"}, "notes_on_the_results": {"notes": ["The surface stress isn't converged with thickness: a thinner slab gives -0.6 N/m.", "The values leave out spin–orbit coupling, which takes the crystal's gap from 0.73 to 0.73 eV, and can move both band edges.", "The remaining notes are on the crystal's structure and ground state.", "Its Eu has a moment of about 6 μB, which marks it as trivalent, or nearly so. The real trivalent ion has no moment in its ground state, since its orbital moment, which is left out here, cancels its spin. r²SCAN also puts its one empty majority-spin 4f level at or just above the Fermi level, which closes any real gap or makes it far too narrow."]}, "run_times": {"this_property": ["The learned potential PET-OMat, first guess at the structure, which DFT may not use (16 atoms): 8 s on 4 vCPUs (AMD EPYC).", "The learned potential PET-OMat, screening and relaxations of candidate slabs, 3 runs (at most 96 atoms): from 48 s (1 face) to 4.8 min (13 faces) on 16 vCPUs, summing to 7.3 min.", "r²SCAN relaxation in a fixed cell, 6 runs (spin-polarised, cell with vacuum): from 48 s (96 atoms, 9 k-points, 2 steps) to 4.0 min (144 atoms, 4 k-points, 6 steps) on 16 vCPUs (AMD EPYC), summing to 12 min.", "r²SCAN single point, 12 runs (spin-polarised): from 21 s (32 atoms, 4×4×4 k-mesh) to 4.5 min (144 atoms, 6 k-points, cell with vacuum) on 16 vCPUs, summing to 18 min.", "r²SCAN single point with band energies, 3 runs (spin-polarised, cell with vacuum): from 3.0 min (96 atoms, 16 k-points, bands at 16 k-points) to 9.8 min (144 atoms, 6 k-points, bands at 14 k-points) on 16 vCPUs, summing to 16 min.", "r²SCAN single point with band energies, 2 runs (16 atoms, bands at 1 k-point, spin-polarised): 16 s (32 k-points) and 22 s (64 k-points) on 4 vCPUs (AMD EPYC).", "HSE06 single point with band energies (16 atoms, 32 k-points, bands at 3 k-points, spin-polarised): 30 s on 16 vCPUs (AMD EPYC).", "HSE06 single point, 3 runs (spin-polarised, cell with vacuum): from 12 min (64 atoms, 9 k-points) to 19 min (96 atoms, 4 k-points) on 16 vCPUs (AMD EPYC), summing to 49 min.", "Together these used 27 vCPU-hours.", "These runs were for 3 cuts of its faces together."]}}